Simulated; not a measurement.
{"formula": "Na2LiInSb2", "space_group": "Ibam", "property": "Mössbauer parameters", "of": {"nucleus": "121Sb"}, "method": {"name": "r²SCAN+rVV10", "program": "dft", "known_error": "In our tests its isomer shifts missed 16 measured ones by 0.5 mm/s on average, and its quadrupole couplings missed 83 measured ones of various elements, three of them Sb's, by 10% in the median."}, "notes": ["The parameters are for atoms at rest. Velocities are for the γ ray of 37.13 keV. The coupling is eQVzz, for the ground level's tabulated quadrupole moment Q of −543 mb (Stone, IAEA, INDC(NDS)-0833, 2021).", "The isomer shift is against InSb, from the density at the nucleus by a straight line that is fitted to the measured shifts of 16 sites. In our tests that line put InSb itself at +0.47 mm/s, and not at zero. How well it ranks similar crystals hasn't been tested.", "Spin–orbit coupling is left out, which can move the gradients at and beside In and Sb. In our tests it moved some heavy elements' by next to nothing, and Bi's in Bi₂Se₃ by over half.", "The remaining notes are on the crystal's structure and ground state.", "With spin–orbit coupling a gap in r²SCAN+rVV10 is usually too narrow, so it needn't be nearer the real one than the gap without."], "caution": "The crystal's structure or ground state is in some doubt; see the notes after the results.", "values": {"sites": {"Sb": {"isomer_shift_mm_per_s": 0.48, "quadrupole_coupling_mm_per_s": 10.07, "Vzz_1e21_V_per_m2": -23.0, "asymmetry": 0.13, "Vzz_axis": "at 37° to its shortest bond (to Li)"}}}, "structure": {"cell": {"a": 6.256, "b": 15.087, "c": 6.82}, "sites": [["Na", "8j", 0.2511, 0.3249, 0], ["Li", "4a", 0, 0, 0.25], ["In", "4b", 0.5, 0, 0.25], ["Sb", "8j", 0.2494, 0.1147, 0]], "relaxed_in": "r²SCAN+rVV10", "starting_structure": "a calculated one from the Alexandria database"}, "ground_state": {"method": "r²SCAN+rVV10", "program": "dft", "energy_above_hull_meV_per_atom": 0, "magnetic_order": "none"}, "notes_on_the_results": {"notes": ["By Löwdin's projections, Sb's valence shell holds 1.64 s and 4.19 p electrons, of which the p orbital along the axis of Vzz holds 1.63 electrons, and the two across it 1.28 each on average. These counts move charge from anions to cations, so they compare only between sites with like neighbours, and to about 0.03 electron. In our tests such counts followed large changes of a gradient, but not always those of about 10%. In a few test crystals an s electron was worth about −19 mm/s of shift, and a p electron +1.", "The remaining notes are on the crystal's structure and ground state.", "In r²SCAN+rVV10, a gap as narrow as this crystal's is often half the real one, or less."]}, "run_times": {"this_property": ["r²SCAN+rVV10 single point with electric field gradients (12 atoms, 120 k-points): 29 s on 4 vCPUs (Intel Xeon).", "r²SCAN+rVV10 single point (12 atoms, 120 k-points): 53 s on 4 vCPUs (Intel Xeon).", "Together these used 5.5 vCPU-minutes."]}}